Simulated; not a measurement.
{"step": "CH3CH2OH* → CH3CHOH* + H*", "covered_by": "chd*, 3 in the cell, or 1.9 a nm²", "abbreviations": {"chd": "1,3-cyclohexadiene, C6H8"}, "face": "Ru(0001)", "about": "Part of a network of reactions for the thermal atomic layer deposition of Ru on itself. The slab was cut from the crystal at rev-vdW-DF2's lattice (a = 2.711, c = 4.276 Å), and is 6.4 Å thick, with its lowest 50% of atoms held. In rev-vdW-DF2's tests of this slab with Cl, CO and an adatom, a finer k-mesh than the energies' moved an energy of adsorption by up to 0.01 eV (0.5%), a wider cell (where the site was the same) by 0.01 eV (0.6%), and more held layers by 0.07 eV (3.3%), where the percentages are of those energies' mean size.", "method": "Plane-wave PAW DFT in our DFT code. rev-vdW-DF2 made the structures and vibrations, from starts that learned potentials proposed, and r²SCAN+rVV10, optB88-vdW and RPBE are single points on those structures. optB88-vdW is close kin to rev-vdW-DF2, so their agreement shows little. RPBE has no dispersion, so it binds large fragments too weakly, to the slab and to each other. A star marks what is adsorbed. Energies are electronic, with no zero-point energy unless they say so. PET-MAD ran with D3 dispersion. The slab is Ru100, with its lowest 50 atoms held, in a cell of 1.59 nm² by 25 Å, with a dipole correction. Its k-mesh is 2×2 shifted for structures and 3×3 shifted for energies, which are extrapolated from a Gaussian smearing of 0.2 eV. Each energy had a search for lower electronic states. rev-vdW-DF2's also tested for a magnet, and the other methods have spin only where it found one. In a bond or a structure the slab's atoms are marked (s) and the layer's (l), and z is from the slab's highest atom under the layer alone. Atoms count as bonded within 1.22 times the sum of their covalent radii plus 0.1 Å, and hollows of different stacking aren't told apart. Wavenumbers are with the slab held still, so by the reduced mass the stretch of a bond to one of its atoms is too low, by up to about half where that atom is much the lighter. The layer is held still too, so the stretch of a heavy atom's bond to one of its light atoms can be several times too low. The layer's copies are spectators, and whatever the equation names is added to them. Every structure has that same count, which stay whole on the slab but are arranged anew, and its energy is taken against the layer alone, as its own search arranged it, which needn't be the lowest way. What is added can squeeze the spectators into the rest of a small cell, which can cost more than on a wide face at this coverage. Only a metal atom that is added, bare or in a complex, may bond to spectators, and not if one of its ligands is their like. Any other bond to one counts as another species, and so as another step. Whether such a layer would form, or last at a process's temperature, isn't tested here. Each reactant and product is at its lowest found, in a cell of its own with the whole layer.", "the_layer_alone_in_rev-vdW-DF2": {"copies_by_their_bonds": {"C to 1 Ru (×3); C to 2 Ru; H to 1 Ru": 3}}, "search": "The learned potential PET-MAD began 18 scans and 40 guesses with the bonds half made, tried tops in 112 further arrangements of the spectators, and refined the lowest. DFT tried 3 of its lowest paths, and a lower one may exist. Moves between sites, of the spectators too, are taken to be faster than the step.", "known_errors": ["Against 15 barriers of small molecules on Ru, Rh, Ir and NiAl, derived from measurements (three are those of functionals that match molecular beams, one of them RPBE), the mean absolute error was 0.41 eV (46% of the mean size) in rev-vdW-DF2, 0.50 (55%) in r²SCAN+rVV10, 0.35 (39%) in optB88-vdW and 0.16 (18%) in RPBE. On average rev-vdW-DF2 put the 7 from the gas 0.56 eV (77%) too low, the 5 splittings on the surface 0.29 eV (31%) too low and the 3 recombinations 0.28 eV (22%) too high. In rev-vdW-DF2, 29 differences between them of over 0.2 eV (0.87 on average) were 58% off, and 86% had the right sign. So rev-vdW-DF2 missed our pass mark (0.2 eV and 25%, with differences under 50% off and 85% right in sign). RPBE met it. Trends between faces are barely tested. No measured case had a halogen, a precursor or a large ligand, or was on Mo or a silicide.", "That check is of clean faces. Among spectators only two values were checked, water's binding among O on Ru and CO's barrier to burning among O on Rh (with 0.44 of a layer, against the measured 0.5), and the mean absolute error was 0.18 eV (20% of the mean size) in rev-vdW-DF2, 0.33 (37%) in r²SCAN+rVV10, 0.18 (21%) in optB88-vdW and 0.27 (30%) in RPBE. These are too few for a pass.", "A lower arrangement may exist. A fragment that is no step's reactant has seldom had such a start.", "Of 161 random states and tops on covered faces, a search twice as long from another seed found one lower by over 0.1 eV for 29 (18%), by 1.12 eV at most, and only a higher one for 25. It found one for 1 of the 2 that had none.", "In 14 random cases with no spin in the narrower cells, VASP's r²SCAN+rVV10 gave the saddles' heights over their two ends within 0.008 eV of this program's on average (1.0% of their mean size), and 0.04 eV at worst."], "outcome": "The top is a saddle that was converged on DFT's forces, with a negative curvature along its mode. DFT relaxations from its two sides gave the structures before and after it. Those could stop at 0.05 eV/Å, so either may be a shelf and no true minimum.", "top_above_the_reactants_eV": {"covered": {"rev-vdW-DF2": 0.72, "r²SCAN+rVV10": 0.72, "optB88-vdW": 0.84, "RPBE": 0.95, "range": "0.23 eV, 28% of their mean size (0.12 eV without RPBE)"}, "clean": {"rev-vdW-DF2": 0.63, "r²SCAN+rVV10": 0.63, "optB88-vdW": 0.75, "RPBE": 0.83}}, "top_above_the_free_molecule_eV": {"covered": {"rev-vdW-DF2": 0.05, "r²SCAN+rVV10": 0.05, "optB88-vdW": 0.02, "RPBE": 1.19, "range": "1.17 eV, 357% of their mean size (0.03 eV without RPBE)", "signs": "too near zero to tell"}, "clean": {"rev-vdW-DF2": -0.2, "r²SCAN+rVV10": -0.39, "optB88-vdW": -0.12, "RPBE": 0.8}}, "top_above_the_products_eV": {"covered": {"rev-vdW-DF2": 0.93, "r²SCAN+rVV10": 1.02, "optB88-vdW": 0.91, "RPBE": 0.83, "range": "0.19 eV, 21% of their mean size (0.11 eV without RPBE)"}, "clean": {"rev-vdW-DF2": 0.86, "r²SCAN+rVV10": 0.94, "optB88-vdW": 0.82, "RPBE": 0.73}}, "reaction_energy_eV": {"covered": {"rev-vdW-DF2": -0.2, "r²SCAN+rVV10": -0.3, "optB88-vdW": -0.07, "RPBE": 0.13, "range": "0.43 eV, 246% of their mean size (0.23 eV without RPBE)", "signs": "differ, but only by RPBE's"}, "clean": {"rev-vdW-DF2": -0.22, "r²SCAN+rVV10": -0.31, "optB88-vdW": -0.07, "RPBE": 0.09}}, "rise_of_the_top_from_the_clean_face_eV": {"rev-vdW-DF2": 0.25, "r²SCAN+rVV10": 0.43, "optB88-vdW": 0.14, "RPBE": 0.39, "range": "0.29 eV, 96% of their mean size (0.29 eV without RPBE)", "signs": "agree"}, "rates": {"about": "By transition-state theory, at kT/h over the highest in free energy of the top and the two sides, with no tunnelling, diffusion or count of equivalent paths. Where two fragments meet, a constant is per site, and is to be multiplied by both coverages. The adsorbate's atoms vibrate harmonically on a rigid slab, with imaginary modes and those under 50 cm⁻¹ raised to that, which understates the entropy of what is loosely bound. They leave out the layer's own vibrations and the entropy of its arrangements.", "°C": [200, 300, 400], "forward": {"rev-vdW-DF2_zero_point_change_to_the_top_eV": -0.16, "rev-vdW-DF2_prefactor_over_the_top_at_300_°C_per_s": "1.5e+12", "log10_rate_constant_per_s": {"rev-vdW-DF2": [6.1, 7.2, 8.0], "r²SCAN+rVV10": [6.2, 7.3, 8.0], "optB88-vdW": [4.9, 6.2, 7.1], "RPBE": [3.7, 5.2, 6.3], "range": [2.5, 2.1, 1.7], "range_without_RPBE": [1.3, 1.1, 0.9]}}, "backward": {"rev-vdW-DF2_zero_point_change_to_the_top_eV": -0.02, "rev-vdW-DF2_prefactor_over_the_top_at_300_°C_per_s": "1.8e+13", "log10_rate_constant_per_s": {"rev-vdW-DF2": [3.5, 5.3, 6.5], "r²SCAN+rVV10": [2.5, 4.4, 5.8], "optB88-vdW": [3.6, 5.4, 6.6], "RPBE": [4.5, 6.1, 7.2], "range": [2.0, 1.7, 1.4], "range_without_RPBE": [1.1, 1.0, 0.8]}}, "from_the_gas": {"about": "Of an ideal gas that is trapped at every collision, and then either leaves or takes this step, on 15 sites a nm². It assumes a free way to where the path begins, which may be a ready hole in the layer, so the real chance may be orders of magnitude lower.", "collisions_per_site_and_s_at_10_Pa": [12000.0, 11000.0, 10000.0], "log10_chance_per_collision_if_the_way_in_is_free": {"rev-vdW-DF2": [-3.8, -3.8, -3.8], "r²SCAN+rVV10": [-3.8, -3.8, -3.8], "optB88-vdW": [-3.5, -3.5, -3.6], "RPBE": [-16.0, -13.9, -12.4], "range": [12.5, 10.4, 8.8], "range_without_RPBE": [0.3, 0.3, 0.2]}}}, "in_rev-vdW-DF2": {"apart": {"CH3CH2OH*": "O to 1 Ru", "CH3CHOH*": "C to 1 Ru; O to 1 Ru", "H*": "H to 3 Ru"}, "along_the_path": {"before": {"eV_against_the_top_on_the_structures_mesh": -0.67, "parting_C5–H7_Å": 1.11, "bonded": "O to 1 Ru"}, "top": {"eV_against_the_top_on_the_structures_mesh": 0.0, "parting_C5–H7_Å": 1.49, "bonded": "C to 1 Ru; H to 1 Ru; O to 1 Ru"}, "after": {"eV_against_the_top_on_the_structures_mesh": -0.73, "parting_C5–H7_Å": 2.49, "bonded": "C to 1 Ru; H to 3 Ru; O to 1 Ru"}}, "at_the_top": {"bonds_to_the_slab_Å": {"C5–Ru(s)": [2.35], "H7–Ru(s)": [1.71], "O8–Ru(s)": [2.34]}, "own_bonds_Å": {"C1–H2": 1.1, "C1–H3": 1.1, "C1–H4": 1.1, "C1–C5": 1.52, "C5–H6": 1.1, "C5–O8": 1.45, "O8–H9": 0.99}, "bader_charge_e": -0.17, "bader_charges_e": {"C1": 0.03, "H2": 0.01, "H3": 0.01, "H4": 0.0, "C5": 0.3, "H6": 0.05, "H7": -0.05, "O8": -1.04, "H9": 0.53}, "work_function_eV": {"the_layer_alone": 3.68, "with_it": 3.76}, "wavenumbers_cm-1": "938i 85 99 140 211 236 256 375 456 540 620 798 900 1010 1041 1068 1227 1322 1344 1422 1432 1744 2919 2979 3002 3012 3275", "to_the_nearest_spectators_Å": ["H6–H(l) 2.06", "H4–H(l) 2.62", "O8–H(l) 2.82"], "structure_Å": "C1 0.00 0.00 3.36; H2 0.54 -0.18 4.31; H3 -0.36 1.04 3.34; H4 -0.88 -0.66 3.33; C5 0.91 -0.23 2.17; H6 1.79 0.43 2.22; H7 -0.23 -0.32 1.23; O8 1.46 -1.57 2.14; H9 0.69 -2.20 2.09; Ru(s) 0.60 0.43 -0.06; Ru(s) 1.94 -1.90 -0.12; H(l) 1.81 2.47 2.54; H(l) -3.09 -1.81 2.51; H(l) 3.00 -3.90 2.50"}}, "notes": ["Some of the clean face's values are from a cell of another width.", "In RPBE the reactant lies above the free molecule at this structure, so barriers and rates from that state mean little there."], "doubts": ["The barrier to getting through the layer from the gas has no estimate here, and may be what limits this step."], "run_times": ["a search for a fragment's layers with the learned potential PET-MAD (226 atoms): 4,389 s on 16 vCPUs (AMD EPYC).", "anneals by molecular dynamics, and relaxations with a learned potential, and not DFT (142 atoms): 111 s on one shared H100.", "relaxations with a learned potential, and not DFT (142 atoms): 1 s on one shared H100.", "rev-vdW-DF2 relaxation of a slab in our DFT code, 4 runs (142 atoms): 220 to 379 s each on 16 vCPUs (AMD EPYC).", "rev-vdW-DF2 single point on a slab in our DFT code, with a search for lower electronic states, 3 runs (142 to 151 atoms): 130 to 1,224 s each on 16 vCPUs (AMD EPYC, Intel Xeon).", "a search for a fragment's poses with the learned potential PET-MAD (109 atoms): 677 s on 16 vCPUs (AMD EPYC).", "a search for a step's saddles with the learned potential PET-MAD, 2 runs (109 to 151 atoms): 2,238 to 2,266 s each on 16 vCPUs (AMD EPYC, Intel Xeon).", "a search for a fragment's poses among spectators with the learned potential PET-MAD (151 atoms): 637 s on 16 vCPUs (Intel Xeon).", "rev-vdW-DF2 search for a saddle and its ends in our DFT code, with the learned potential PET-MAD choosing the steps (151 atoms): 1,933 s on 16 vCPUs (Intel Xeon).", "r²SCAN+rVV10 single point on a slab in our DFT code, with a search for lower electronic states, 2 runs (142 to 151 atoms): 298 to 394 s each on 16 vCPUs (AMD EPYC).", "optB88-vdW single point on a slab in our DFT code, with a search for lower electronic states, 2 runs (142 to 151 atoms): 106 to 139 s each on 16 vCPUs (AMD EPYC).", "RPBE single point on a slab in our DFT code, with a search for lower electronic states, 2 runs (142 to 151 atoms): 69 to 132 s each on 16 vCPUs (AMD EPYC, Intel Xeon).", "rev-vdW-DF2 force constants of an adsorbate by finite differences in our DFT code, 2 runs (151 atoms): 1,048 to 1,053 s each on 16 vCPUs (AMD EPYC, Intel Xeon)."]}